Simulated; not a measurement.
{"film": "amorphous Ga₂O₃", "defect": "two H in an oxygen vacancy", "method": "Plane-wave PAW DFT in VASP 6.6.1, with the potentials In_d, Ga_d_GW, Zn, O and H, at 450 eV, in a periodic amorphous cell of about 72 metal atoms, made self-consistent at the one k-point (¼, ¼, ¼). Each run begins with a rough one in PBEsol, which in a charged cell gives a BRMIX warning, as it starts from neutral atoms. Every run is a single point at a structure that r²SCAN relaxed in our DFT code, in a cell that a learned potential had quenched. A defect's structure is a minimum from a search about one site. It needn't be the lowest there, nor its charge the stable one. The cell has one defect for about 100 O, and a uniform background cancels any charge. Its O are matched to the perfect film's by the least movement, which also names any vacant site, and a distance from the defect is from the nearest of that site and its H. r²SCAN and LAK are meta-GGAs, and HSE06 is a screened hybrid. A quadrupole coupling, as NMR sees it, is C_Q = eQV_zz/h, where V_zz is the largest principal value in size of the electric field gradient at the nucleus, with the atoms at rest and no spin. η is that tensor's asymmetry, from 0 to 1, and near 1 the sign of C_Q means little. Q is 2.85783 for ²H, −25.58 for ¹⁷O, 772 for ¹¹⁵In, 107 for ⁷¹Ga and 122 for ⁶⁷Zn, in mb (Pyykkö, Mol. Phys. 116, 1328, 2018), the last good to 8%. The cores are frozen, so their polarisation is left out. The atoms described are any H, any hydroxyl's O, the nearest metal to any H on metal and, where electrons are trapped, the nearby metal or pair of metals whose spheres gain most s electrons in r²SCAN. Beside an H, those must also match the metals that hold the electrons in our DFT code. If that leaves no O or no metal, the most changed one is added, which is that within 4 Å whose 1s level the defect moves most, up or down. In, Ga and Zn count as bonded to O within 2.65, 2.35 and 2.5 Å, and to H within 2.45, 2.2 and 2.25, and H to O within 1.3. Sites with no such form, which can be most of them, give no value. Two sites that lead to one form count once, and a quantity is over those that have it in all its methods.", "film's_making": "The film is modelled by 8 cubic, periodic and stoichiometric cells of 180 atoms, with no surface and no hydrogen of their own. A learned potential cooled each from a melt, at 10 K/ps from 1,900 to 700 K, at no pressure. r²SCAN relaxed the cells to zero pressure, though a cube keeps a shear stress of about 1 GPa, and aged them: it put a vacancy (neutral, and +2) or a proton at each O, or a hydride beside each metal atom, relaxed, undid that and relaxed again, and kept any form that was over 0.04 eV lower with no O–O or metal–metal bond. A wider search can still find lower ones. A sputtered or ALD film isn't made so, and its structure may differ.", "known_errors": "Against PySCF's r²SCAN with all electrons in 11 small molecules, the gradients at In, Ga and Zn were on average 10 to 12% too small with the usual potentials, and 2 to 4% with semicore ones, which free the next s and p shells. With either they were about 4% too small at O, and 3% too large at H. In four cells of amorphous InGaZnO₄, semicore potentials raised In's by 10%, Ga's by 9% and Zn's by 4%. No value here is corrected for that. In five defects' cells with the usual potentials, a cutoff of 600 eV or four k-points moved an element's in r²SCAN by under 1% on average. No larger cell was tried, and no second code has repeated a film.", "lab_check": "Against seven measured couplings of Zn, Ga and O in crystalline oxides and hydroxides, r²SCAN's median miss was 20%, which misses our bar of 15%, LAK's 20% and HSE06's 18%. r²SCAN's were 20 to 26% too small at three Ga, 43% at the one Zn, and up to 17% too large at three O. With semicore potentials, which we tried afterwards, its median miss was 18%. We found none at In or H, or in a film.", "summary_of": "Quadrupole couplings", "density_g/cm³": 5.26, "cells": 8, "the size of ²H's C_Q at a hydroxyl's H at charge +2, in MHz": {"values": 8, "mean": {"r²SCAN": 0.205, "LAK": 0.203, "HSE06": 0.205}, "standard_deviation": {"r²SCAN": 0.049, "LAK": 0.051, "HSE06": 0.05}, "least": {"r²SCAN": 0.127, "LAK": 0.122, "HSE06": 0.126}, "most": {"r²SCAN": 0.263, "LAK": 0.263, "HSE06": 0.263}}, "the size of ²H's C_Q at an H on metal at charge +2, in MHz": {"values": 8, "mean": {"r²SCAN": 0.073, "LAK": 0.075, "HSE06": 0.075}, "standard_deviation": {"r²SCAN": 0.015, "LAK": 0.015, "HSE06": 0.015}, "least": {"r²SCAN": 0.058, "LAK": 0.06, "HSE06": 0.059}, "most": {"r²SCAN": 0.098, "LAK": 0.101, "HSE06": 0.1}}, "the size of ²H's C_Q at an H on metal at charge 0, in MHz": {"values": 16, "mean": {"r²SCAN": 0.078, "LAK": 0.081, "HSE06": 0.08}, "standard_deviation": {"r²SCAN": 0.015, "LAK": 0.015, "HSE06": 0.015}, "least": {"r²SCAN": 0.05, "LAK": 0.052, "HSE06": 0.052}, "most": {"r²SCAN": 0.106, "LAK": 0.109, "HSE06": 0.108}, "mean_by_the_atom's_neighbours,_or_for_a_hydroxyl's_H_by_its_O's": {"Ga (5 values)": {"r²SCAN": 0.078, "LAK": 0.081, "HSE06": 0.079}, "Ga2 (10 values)": {"r²SCAN": 0.079, "LAK": 0.082, "HSE06": 0.082}}}, "the size of ¹⁷O's C_Q at a hydroxyl's O at charge +2, in MHz": {"values": 8, "mean": {"r²SCAN": 6.08, "LAK": 5.97, "HSE06": 6.2}, "standard_deviation": {"r²SCAN": 1.21, "LAK": 1.18, "HSE06": 1.21}, "least": {"r²SCAN": 4.71, "LAK": 4.58, "HSE06": 4.85}, "most": {"r²SCAN": 7.91, "LAK": 7.72, "HSE06": 8.02}}, "the size of ¹⁷O's C_Q at the most changed O within 4 Å at charge 0, in MHz": {"values": 8, "mean": {"r²SCAN": 5.67, "LAK": 5.33, "HSE06": 5.86}, "standard_deviation": {"r²SCAN": 0.7, "LAK": 0.68, "HSE06": 0.69}, "least": {"r²SCAN": 4.47, "LAK": 4.15, "HSE06": 4.7}, "most": {"r²SCAN": 6.61, "LAK": 6.25, "HSE06": 6.78}}, "the size of ⁷¹Ga's C_Q at the nearest metal to an H on metal at charge +2, in MHz": {"values": 8, "mean": {"r²SCAN": 16.3, "LAK": 16.4, "HSE06": 16.9}, "standard_deviation": {"r²SCAN": 5.8, "LAK": 5.8, "HSE06": 6.1}, "least": {"r²SCAN": 10.8, "LAK": 10.7, "HSE06": 11.1}, "most": {"r²SCAN": 27.8, "LAK": 27.7, "HSE06": 29.0}, "mean_by_the_atom's_neighbours,_or_for_a_hydroxyl's_H_by_its_O's": {"3 O and 1 H (4 values)": {"r²SCAN": 18.9, "LAK": 18.8, "HSE06": 19.6}, "4 O and 1 H (4 values)": {"r²SCAN": 13.7, "LAK": 13.9, "HSE06": 14.3}}}, "the size of ⁷¹Ga's C_Q at the nearest metal to an H on metal at charge 0, in MHz": {"values": 16, "mean": {"r²SCAN": 21.8, "LAK": 21.8, "HSE06": 22.3}, "standard_deviation": {"r²SCAN": 10.4, "LAK": 10.4, "HSE06": 10.6}, "least": {"r²SCAN": 4.6, "LAK": 4.7, "HSE06": 4.6}, "most": {"r²SCAN": 40.3, "LAK": 40.6, "HSE06": 41.2}, "mean_by_the_atom's_neighbours,_or_for_a_hydroxyl's_H_by_its_O's": {"3 O and 1 H (7 values)": {"r²SCAN": 22.1, "LAK": 22.0, "HSE06": 22.6}, "4 O and 1 H (7 values)": {"r²SCAN": 23.6, "LAK": 23.8, "HSE06": 24.2}}}}